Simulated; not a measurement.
{"formula": "LiCuThS3", "space_group": "Cmcm", "property": "electric field gradients and quadrupole couplings", "method": {"name": "r²SCAN", "program": "dft", "known_error": "In our tests on 74 crystals, 83 quadrupole couplings of various elements lay typically 10% from the measured ones, and within 25% four times in five, though small ones can be far off."}, "notes": ["The gradients are for atoms at rest. Vzz is the tensor's principal value of largest size. A coupling is the size of eQVzz/h, for the isotope's tabulated quadrupole moment Q (Stone, IAEA, INDC(NDS)-0833, 2021). A site's number counts its element's sites in the structure's order.", "Spin–orbit coupling is left out, which can move the gradients at and beside Th. In our tests it moved some heavy elements' by next to nothing, and Bi's in Bi₂Se₃ by over half.", "We haven't compared a gradient at Th with measurement, so the known error doesn't cover it.", "The remaining notes are on the crystal's structure and ground state.", "r²SCAN puts Cu's and Ag's filled d levels too high, so such a compound's gap is typically 0.6 to 1.1 eV too narrow, and can close."], "structure": {"cell": {"a": 3.968, "b": 12.157, "c": 10.624}, "sites": [["Li", "4c", 0, 0.2475, 0.25], ["Cu", "4c", 0, 0.5227, 0.25], ["Th", "4a", 0, 0, 0], ["S", "4c", 0, 0.9132, 0.25], ["S", "8f", 0, 0.3587, 0.5826]], "relaxed_in": "r²SCAN", "starting_structure": "a calculated one from the Open Quantum Materials Database"}, "values": {"sites": {"Li": {"Vzz_1e21_V_per_m2": -0.057, "asymmetry": 0.18, "isotope": "7Li", "quadrupole_coupling_size_MHz": 0.055, "highest_NQR_line_MHz": 0.028}, "Cu": {"Vzz_1e21_V_per_m2": -0.5, "asymmetry": 0.48, "Vzz_axis": "along c", "isotope": "63Cu", "quadrupole_coupling_size_MHz": 2.64, "highest_NQR_line_MHz": 1.37}, "Th": {"Vzz_1e21_V_per_m2": 19.6, "asymmetry": 0.59, "isotope": "229Th", "quadrupole_coupling_size_MHz": 1477, "highest_NQR_line_MHz": 418}, "S1": {"Vzz_1e21_V_per_m2": 5.68, "asymmetry": 0.41, "isotope": "33S", "quadrupole_coupling_size_MHz": 9.53, "highest_NQR_line_MHz": 4.9}, "S2": {"Vzz_1e21_V_per_m2": 5.16, "asymmetry": 0.11, "isotope": "33S", "quadrupole_coupling_size_MHz": 8.66, "highest_NQR_line_MHz": 4.34}}}, "ground_state": {"method": "r²SCAN", "program": "dft", "energy_above_hull_meV_per_atom": 70, "magnetic_order": "none"}, "notes_on_the_results": {"notes": ["By Löwdin's projections, Cu's d orbitals hold 9.75 electrons, and dxy + dx²−y² − (dxz + dyz)/2 − dz² is +0.04, with z along the axis of Vzz. These counts move charge from anions to cations, so they compare only between sites with like neighbours, and to about 0.03 electron. A positive imbalance makes Vzz more positive, but uneven p orbitals, which aren't counted, often outweigh it."]}, "run_times": {"this_property": ["r²SCAN single point with electric field gradients (12 atoms, 180 k-points): 20 s on 4 vCPUs (Intel Xeon).", "r²SCAN single point (12 atoms, 180 k-points): 32 s on 4 vCPUs (Intel Xeon).", "Together these used 3.5 vCPU-minutes."]}}